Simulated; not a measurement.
{"formula": "Ca2AgIn3", "space_group": "Pmm2", "property": "electric field gradients and quadrupole couplings", "method": {"name": "r²SCAN", "program": "dft", "known_error": "In our tests on 74 crystals, 83 quadrupole couplings of various elements lay typically 10% from the measured ones, and within 25% four times in five, though small ones can be far off."}, "notes": ["The gradients are for atoms at rest. Vzz is the tensor's principal value of largest size. A coupling is the size of eQVzz/h, for the isotope's tabulated quadrupole moment Q (Stone, IAEA, INDC(NDS)-0833, 2021). A site's number counts its element's sites in the structure's order.", "Spin–orbit coupling is left out, which can move the gradients at and beside In. In our tests it moved some heavy elements' by next to nothing, and Bi's in Bi₂Se₃ by over half."], "caution": "Some of these results are doubtful; see the notes after them.", "values": {"sites": {"Ca1": {"Vzz_1e21_V_per_m2": -0.09, "asymmetry": 0.6, "isotope": "43Ca", "quadrupole_coupling_size_MHz": 0.09, "highest_NQR_line_MHz": 0.019}, "Ca2": {"Vzz_1e21_V_per_m2": -0.21, "asymmetry": 0.87, "isotope": "43Ca", "quadrupole_coupling_size_MHz": 0.202, "highest_NQR_line_MHz": 0.04}, "Ag": {"Vzz_1e21_V_per_m2": 13.7, "asymmetry": 0.05}, "In1": {"Vzz_1e21_V_per_m2": 13.9, "asymmetry": 0.49, "Vzz_axis": "along a", "isotope": "115In", "quadrupole_coupling_size_MHz": 260, "highest_NQR_line_MHz": 42.5}, "In2": {"Vzz_1e21_V_per_m2": 16.0, "asymmetry": 0.69, "Vzz_axis": "along a", "isotope": "115In", "quadrupole_coupling_size_MHz": 299, "highest_NQR_line_MHz": 47.9}, "In3": {"Vzz_1e21_V_per_m2": 13.1, "asymmetry": 0.09, "Vzz_axis": "along a", "isotope": "115In", "quadrupole_coupling_size_MHz": 245, "highest_NQR_line_MHz": 40.8}}}, "structure": {"cell": {"a": 3.71, "b": 4.892, "c": 8.536}, "sites": [["Ca", "1a", 0, 0, 0], ["Ca", "1b", 0, 0.5, 0.4796], ["Ag", "1c", 0.5, 0, 0.3185], ["In", "1c", 0.5, 0, 0.6445], ["In", "1d", 0.5, 0.5, 0.1631], ["In", "1d", 0.5, 0.5, 0.8252]], "relaxed_in": "r²SCAN", "starting_structure": "a calculated one from the Alexandria database"}, "ground_state": {"method": "r²SCAN", "program": "dft", "energy_above_hull_meV_per_atom": 23, "magnetic_order": "none"}, "notes_on_the_results": {"notes": ["By Löwdin's projections, In1's p orbital along the axis of Vzz holds 0.70 electrons, and the two across it 0.86 each on average; In2's p orbital along the axis of Vzz holds 0.71 electrons, and the two across it 0.94 each on average; In3's p orbital along the axis of Vzz holds 0.69 electrons, and the two across it 0.80 each on average. These counts move charge from anions to cations, so they compare only between sites with like neighbours, and to about 0.03 electron. In our tests such counts followed large changes of a gradient, but not always those of about 10%.", "At Ca1, Ca2 and Ag, a coarser mesh of k-points may change the gradient by up to a quarter, or by 0.04 × 10²¹ V/m² where it is small.", "Where the asymmetry is near 1, Vzz's sign and axis say little."]}, "run_times": {"this_property": ["r²SCAN single point with electric field gradients, 2 runs (6 atoms): 15 s (1,248 k-points) and 27 s (2,464 k-points) on 16 vCPUs (AMD EPYC).", "r²SCAN single point (6 atoms, 560 k-points): 33 s on 4 vCPUs (AMD EPYC).", "Together these used 13 vCPU-minutes."]}}